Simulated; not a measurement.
{"formula": "La2Se3", "space_group": "Pnma", "property": "band gap", "method": {"name": "HSE06, without phonons or spin–orbit coupling, but for the values that name the coupling", "program": "dft", "known_error": "In our tests on 150 semiconductors to which it gave 1 to 4 eV, HSE06 missed the measured gap by 0.3 eV on average, and was up to about 1 eV too narrow in ionic ones."}, "notes": ["In our tests on 16 gaps under 4 eV, HSE06 with the coupling was 0.2 eV narrower than measured on average, and it can be 1 eV narrower in an ionic crystal."], "caution": "The crystal's structure or ground state is in some doubt; see the notes after the results.", "structure": {"cell": {"a": 11.632, "b": 4.265, "c": 11.305}, "sites": [["La", "4c", 0.0091, 0.25, 0.1862], ["La", "4c", 0.1917, 0.25, 0.5059], ["Se", "4c", 0.1213, 0.25, 0.9439], ["Se", "4c", 0.2709, 0.25, 0.2016], ["Se", "4c", 0.4526, 0.25, 0.8738]], "relaxed_in": "r²SCAN+rVV10", "starting_structure": "a calculated one from the Alexandria database"}, "values": {"band_gap_eV": 1.13, "gap_type": "direct", "valence_top_at": "Γ", "conduction_bottom_at": "Γ", "least_direct_gap_eV": 1.13, "band_gap_with_spin_orbit_eV": 1.07}, "measured": ["Measured on La2Se3 (I-43d): band gap 2.3 eV."], "ground_state": {"method": "r²SCAN+rVV10", "program": "dft", "energy_above_hull_meV_per_atom": 0, "band_gap_eV": 0.84, "magnetic_order": "none"}, "notes_on_the_results": {"notes": ["The gap with spin–orbit coupling is HSE06's, less the 0.06 eV that the coupling takes from the gap in r²SCAN on this structure.", "The remaining notes are on the crystal's structure and ground state.", "Learned potentials relaxed some other structures of this formula and put them higher, and DFT didn't calculate them, so one may still be lower."]}, "run_times": {"this_property": ["HSE06 single point (20 atoms, 32 k-points): 36 s on 32 vCPUs (AMD EPYC).", "r²SCAN single point (20 atoms, 20 k-points): 18 s on 4 vCPUs (AMD EPYC).", "r²SCAN single point (20 atoms, 84 k-points): 13 s on 16 vCPUs (AMD EPYC).", "r²SCAN single point with band energies (20 atoms, 40 k-points, bands at 65 k-points): 30 s on 16 vCPUs (AMD EPYC).", "r²SCAN single point with band energies (20 atoms, 40 k-points, bands at 4 k-points): 29 s on 4 vCPUs (AMD EPYC).", "r²SCAN+SOC single point with band energies (20 atoms, 32 k-points, with a search for the band edges over many further k-points): 54 s on 16 vCPUs (AMD EPYC).", "Together these used 48 vCPU-minutes.", "Of these, the runs added for a study of the band edges with spin–orbit coupling (methods run: r²SCAN, r²SCAN+SOC) used 29 vCPU-minutes.", "A calculation may also rest on runs that weren't added for it."]}}